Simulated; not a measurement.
{"title": "A matched pair for the selective deposition of Si₃N₄: SiH₃(NSi₂H₆), with no inhibitor, on W(110) and on Si₃N₄", "precursor": "SiH₃(NSi₂H₆) [trisilylamine]", "series": ["Selective deposition: each precursor, with no inhibitor, on two surfaces. The first is bare W(110), and the second is amorphous Si₃N₄ with 4.3 NH₂ and 4.3 NH per nm²"], "method": "Plane-wave PAW DFT, on periodic slabs. Learned potentials quenched any glass and proposed the poses and paths, and r²SCAN+rVV10 refined the lowest, so it gives the structures, bond lengths and charges. The other functionals' energies are single points on those structures, with hybrids only where the slab has a gap. A lower pose or path may exist, and only a few sorts of first reaction were searched.", "known_errors": "Such calculations failed our test of whether they predict a measured selectivity. A kinetic rule, which we fixed beforehand, turned their energies into a call of growth on one surface, on the other, or with no selectivity. It was right for 22 of 50 published cases (44%), where always saying “no selectivity” is right for 25. Of the 25 selective cases it got 6 and had 3 backwards, and it called 9 of the other 25 selective. Where all the functionals agreed it was right for 19 of 38. On 24 further cases it got 11, as does that same guess. This tests the slabs, the energies and that rule together, and says nothing of any one energy's accuracy. The simpler comparisons of rates that are given here weren't tested themselves, and neither they nor the methods' agreement should be read as a forecast of whether or where a film grows. Each surface is one small, ideal patch, which is taken to stay as it is. A rate is that of the most reactive site that was found, however scarce, so a face with few such sites can seem as reactive as one with many. Steps, grain boundaries, dirt, later reactions, the precursor's decomposition in the gas and the growth of nuclei are left out, so a ratio of first steps' rates isn't a film's selectivity. This method's transition states missed our check against measurements: r²SCAN+rVV10 put 18 of 19, mostly of small molecules on silicon and metals, lower against the gas than experiments do, and was off by 0.38 eV on average (76% of their mean size, or 3.7 decades in a rate at 250 °C), and rev-vdW-DF2 by 0.30 eV (59%). A second check judged r²SCAN+rVV10's mean errors by pass marks that we fixed beforehand. Its measurements are mostly of small molecules, and its desorptions mostly of weakly bound ones, near 200 K. The 55 free-energy barriers to desorption from metals were 22% off, mostly too high, which passes, but is no better than guessing one value for all (rev-vdW-DF2 was 30% off, mostly too low, and misses). Without Au and Ag r²SCAN+rVV10's error is 32%, which would miss. The 31 on bare oxides and graphite were 18% off, which passes (rev-vdW-DF2 was 29% off, and misses). The 20 prefactors of desorption were 1.5 decades off, mostly too high, which only just passes, but is no better than guessing one value for all. The 16 free-energy barriers to a first reaction on metals were 26% off, mostly too low, which misses (rev-vdW-DF2 was 26% off, mostly too low, and misses). The 14 free-energy barriers to a layer's decomposition on metals were 51% off, mostly too high, which misses, and is no better than guessing one value for all (rev-vdW-DF2 was 50% off, and misses). The worst was four times too high, in a perfect layer that left its fragments no free site, and 3 more layers gave no value. The 10 chances that a precursor reacts at a collision were 4.2 decades off, too high in 8, which misses, and is no better than guessing one value for all (rev-vdW-DF2 was 4.0 decades off, too high in 8, and misses). About half of those references are our estimates from the dose that saturates a face, whereas the calculation is for its best site. The 12 chances that H₂ or CH₄ reacts at a collision with a metal were 1.6 decades off, too high in 12, which passes (rev-vdW-DF2 was 1.0 decades off, too high in 10, and passes). The 43 full layers' densities were 27% off, which misses. On metals the outcome was right for 42 of 43 molecules that react on heating, and 18 of 27 that leave whole, which misses. Another 5 of its slowest cases hadn't ended. No rate was checked for a precursor of Mo, Ru or Hf, on a native oxide, or for any precursor on a layer. The Si₃N₄ slab isn't in its lowest form. The values here count from the slab as it was prepared, unless they say otherwise.", "definitions": "Energies are electronic ones, in eV, with no zero-point term. A binding energy, a top and a reaction energy count from the surface and the molecule apart, and are negative where they lie lower. A reaction's top is its highest saddle, or what stands in for one, and its products may lie higher still. Its barrier is that top above the whole molecule's bound state, as it's given. No barrier was searched between that state and the gas or a path's start, so the desorption barrier is taken as the binding's size. A reaction's values are those of the site where its path was followed, and its product may lie lower at another. A table of the fastest reaction's rates takes each method's own fastest at each temperature. A star marks what is bound to the surface, and ·H a molecule or ligand that has taken up a hydrogen.", "rates": {"about": "Rates are by transition-state theory, from each named method's energies on r²SCAN+rVV10's structures, with a value for each temperature. The spread is the range of the methods' logarithms. rev-vdW-DF2 and optB88-vdW are close kin, so their agreement shows little. Gases are ideal, with their translation, rigid rotation, symmetry number and spin. Calculated vibrations are r²SCAN+rVV10's harmonic ones, of the whole molecule and of the surface's light atoms that it engages. A small imaginary one counts as real, and any under 50 cm⁻¹ is raised to that. Estimated vibrations come from a rule of ours, which turns a gas's rigid motions into soft vibrations and is fitted to calculated ones, so their prefactors are only typical ones. On 919 calculated states, most of them outside that fit, it misses the free energy's thermal part by 12% on average (about 13-fold in a rate at 280 °C), and by far more with bulky ligands, so it's shifted to match a like calculated state where there is one. Every site is taken to cover 0.2 nm², to match the calculated one, to ignore its neighbours and to trap each molecule that strikes it while it's empty. Desorption follows from that by detailed balance. “At once” marks a constant over kT/h, about 10¹³ s⁻¹, where this theory fails and no spread is given. A reaction's rate is how fast an unreacted site is converted for good, if that were its only reaction. A product can fall back until its by-product leaves, or until a further step uses it up, which is assumed to take a second. Only the time that a site spends unreacted is counted, so a rate can exceed that step's. An H atom that splits off an arriving molecule on a metal is assumed not to return. The rate includes the wait for a molecule, so it can't exceed the collisions, and methods that all reach that limit may still differ on the barrier. Tunnelling, other conformers and a weakly bound molecule's free gliding are left out, so the spread isn't the whole error. These are single steps on an ideal face, and not rates of growth.", "celsius": [150, 250, 350], "pressures_Pa": {"precursor": 10}}, "surfaces": {"W(110)": {"is": "bare W(110)", "work_function_eV": {"r²SCAN+rVV10": 4.99}}, "Si₃N₄": {"is": "amorphous Si₃N₄ with 4.3 NH₂ and 4.3 NH per nm²", "note": "This is one patch of 1.2 nm² of one glass, whose sites differ from each other and from other patches'. Its top has tetrahedra that share an edge, which may be unusually reactive.", "slab's_band_edges_from_the_vacuum_eV": {"r²SCAN+rVV10": {"highest_filled": -4.53, "lowest_empty": -0.76}, "HSE06-D3(BJ)": {"highest_filled": -5.15, "lowest_empty": -0.75}}}}, "precursor_on_the_clean_surfaces": {"W(110)": {"cell": "1.13 nm², 64 atoms before the gas, 3×3 k-points and 510 eV", "whole_molecule": {"held_by": "7 bonds between its Si and the face's W, 6 bonds between its H and the face's W and 1 bond between its N and the face's W", "shortest_distances_Å": {"its Si to the face's W": 2.52, "its H to the face's W": 1.82, "its N to the face's W": 2.26}, "its_most_stretched_bond": "Si–H, by 19%", "bader_charge_of_the_bound_molecule_e": -1.58, "binding_energy_eV": {"r²SCAN+rVV10": -6.92, "rev-vdW-DF2": -5.99, "optB88-vdW": -5.37, "spread": "1.55 eV (22%)"}, "vibrations": "calculated", "desorption": {"log10_prefactor_per_second_at_250_C": 21.5, "log10_rate_constant_per_second": {"r²SCAN+rVV10": [-62.4, -46.3, -35.5], "rev-vdW-DF2": [-51.3, -37.3, -27.9], "optB88-vdW": [-43.9, -31.4, -22.9], "spread": [18.5, 14.9, 12.6]}}}, "fastest_reaction_by_r²SCAN+rVV10_at_250_C": {"equation": "SiH₃(NSi₂H₆) → SiH₂(NSi₂H₆)* + H*", "doubts": ["Some of these results are doubtful; see the notes after them."], "sort": "scission of its Si–H bond", "lengths_at_its_top_Å": {"Si–H, parting": 1.9}, "bader_charge_of_the_gas's_atoms_at_its_end_e": -1.86, "barrier_eV": {"r²SCAN+rVV10": 0.0, "rev-vdW-DF2": 0.0, "optB88-vdW": 0.0, "spread": "0.00 eV"}, "top_eV": {"r²SCAN+rVV10": -6.92, "rev-vdW-DF2": -5.99, "optB88-vdW": -5.37, "spread": "1.55 eV (22%)"}, "reaction_energy_eV": {"r²SCAN+rVV10": -7.32, "rev-vdW-DF2": -6.37, "optB88-vdW": -5.75, "spread": "1.57 eV (21%)"}, "vibrations": "calculated", "notes_on_the_results": {"doubts": ["By r²SCAN+rVV10 at 250 °C its H could return within a second, so its rate holds only if that H is carried off."]}}, "log10_rate_of_the_fastest_reaction_per_site_per_second": {"r²SCAN+rVV10": [4.4, 4.3, 4.3], "rev-vdW-DF2": [4.4, 4.3, 4.3], "optB88-vdW": [4.4, 4.3, 4.3], "spread": [0.0, 0.0, 0.0]}, "other_reactions": [{"equation": "SiH₃(NSi₂H₆) → SiH₃* + NSi₂H₆*", "r²SCAN+rVV10": {"top_eV": -6.34, "reaction_energy_eV": -6.46}, "notes_on_the_results": {"doubts": ["At 250 °C its product mostly falls back."]}}, {"equation": "SiH₃(NSi₂H₆) → Si₃NH₇* + H* + H*, in which further bonds part too", "r²SCAN+rVV10": {"reaction_energy_eV": -5.54}, "notes_on_the_results": {"doubts": ["No barrier was found.", "Bonds other than its own changed too, and the energies include that."]}}]}, "Si₃N₄": {"cell": "1.16 nm², 105 atoms before the gas, 1×1 k-points and 510 eV", "whole_molecule": {"held_by": "no bond or hydrogen bond, going by distances", "shortest_distances_Å": {"its Si to the face's N": 2.56}, "its_most_stretched_bond": "Si–N, by 3%", "bader_charge_of_the_bound_molecule_e": -0.05, "binding_energy_eV": {"r²SCAN+rVV10": -0.69, "rev-vdW-DF2": -0.64, "optB88-vdW": -0.81, "HSE06-D3(BJ)": -0.91, "ωB97M-V": -0.79, "spread": "0.27 eV (39%)"}, "vibrations": "calculated", "desorption": {"log10_prefactor_per_second_at_250_C": 17.5, "log10_rate_constant_per_second": {"r²SCAN+rVV10": [10.5, 11.9, 12.8], "rev-vdW-DF2": [11.2, 12.4, "at once"], "optB88-vdW": [9.1, 10.7, 11.8], "HSE06-D3(BJ)": [7.9, 9.8, 11.0], "ωB97M-V": [9.4, 11.0, 12.0], "spread": [3.3, 2.6, null]}}}, "fastest_reaction_by_r²SCAN+rVV10_at_250_C": {"equation": "N–H* + SiH₃(NSi₂H₆) → N–SiH₂(NSi₂H₆)* + H₂", "doubts": ["Some of these results are doubtful; see the notes after them."], "sort": "exchange of its H with the face's N–H", "lengths_at_its_top_Å": {"N–H, parting": 1.02, "Si–H, parting": 1.5, "H–H, forming": 2.61, "Si–N, forming": 1.99}, "barrier_eV": {"r²SCAN+rVV10": 0.95, "rev-vdW-DF2": 0.97, "optB88-vdW": 1.08, "HSE06-D3(BJ)": 1.01, "ωB97M-V": 1.23, "spread": "0.28 eV (29%)"}, "top_eV": {"r²SCAN+rVV10": 0.26, "rev-vdW-DF2": 0.34, "optB88-vdW": 0.27, "HSE06-D3(BJ)": 0.09, "ωB97M-V": 0.45, "spread": "0.36 eV (138%)"}, "reaction_energy_with_the_by_product_in_the_gas_eV": {"r²SCAN+rVV10": -0.98, "rev-vdW-DF2": -0.9, "optB88-vdW": -1.07, "HSE06-D3(BJ)": -1.08, "ωB97M-V": -1.04, "spread": "0.18 eV (18%)"}, "desorption_barrier_of_the_by_product_eV": {"r²SCAN+rVV10": 0.08, "rev-vdW-DF2": 0.09, "optB88-vdW": 0.11, "HSE06-D3(BJ)": 0.11, "ωB97M-V": 0.1, "spread": "0.03 eV"}, "vibrations": "calculated and estimated", "log10_prefactor_per_second_at_250_C": 12.1, "notes_on_the_results": {"doubts": ["Another proposed path, which might be lower, came to nothing in DFT.", "Its top has no imaginary vibration among the atoms that were moved, so it's very flat, or needs more of the face to move."]}}, "log10_rate_of_the_fastest_reaction_per_site_per_second": {"r²SCAN+rVV10": [-4.6, -4.0, -3.5], "rev-vdW-DF2": [-5.5, -4.7, -4.1], "optB88-vdW": [-4.0, -3.5, -3.1], "HSE06-D3(BJ)": [-2.3, -2.1, -2.0], "ωB97M-V": [-5.5, -4.7, -4.1], "spread": [3.2, 2.6, 2.1]}, "other_reactions": [{"equation": "N–H* + SiH₃(NSi₂H₆) → N–SiH₃* + disilazane", "r²SCAN+rVV10": {"top_eV": 0.32, "reaction_energy_with_the_by_product_in_the_gas_eV": -0.24}}]}}, "comparison": {"about": "These are calculated steps on ideal slabs, and no forecast of whether or where a film grows, even where the methods agree. A rule that we built on such steps called 22 of 50 published cases of selective deposition rightly (44%), where always saying “no selectivity” gets 25. What follows comes from the same states as the rates above. The precursor's uptake is how often an empty site gains it for at least a second. Where the bound molecule stays that long, every collision is assumed to count, less any that a calculated saddle before that state turns back. Otherwise it's the collisions times the chance of its likeliest reaction that leaves its central atom there. It has a range where a product can fall back or carry that atom off, or where the whole molecule, if it ignored its neighbours, would fill most sites but leaves within a second, as the further step that uses that state up takes a second or no time. Where r²SCAN+rVV10 has a by-product leave within that second, its calculated exit is the further step, and gives no range.", "log10_of_the_precursor's_uptake_on_W(110)_over_that_on_Si₃N₄": {"r²SCAN+rVV10": [9.0, 8.3, 7.8], "rev-vdW-DF2": [9.9, 9.0, 8.4], "optB88-vdW": [8.4, 7.8, 7.4], "spread": [1.5, 1.2, 1.0]}, "at_250_C": "By r²SCAN+rVV10, on W(110) the precursor binds by 6.9 eV and stays, and is assumed to be taken up at every collision, which is an upper limit, as any barrier on its way in is left out. On Si₃N₄ the precursor is taken up by reacting (N–H* + SiH₃(NSi₂H₆) → N–SiH₂(NSi₂H₆)* + H₂), at about 10^-4 s⁻¹. On Si₃N₄ that reaction may have an easier way than the one that is given, so the rate may be too low. Its calculated uptake is at least tenfold faster on W(110) by all 3 methods."}, "run_times": {"about": "Measured hours of all the calculations that this pair draws on, most of which other records share. A card is a GPU.", "programs": ["dft", "dft", "PET-MAD-S 1.6.0", "simple-dftd3 1.7"], "r²SCAN+rVV10": {"core_hours": 202.2}, "rev-vdW-DF2": {"core_hours": 18.39}, "optB88-vdW": {"core_hours": 31.96}, "HSE06-D3(BJ)": {"core_hours": 13.93}, "ωB97M-V": {"core_hours": 25.45, "card_hours": 0.01}, "searches, and other runs": {"core_hours": 111.01, "card_hours": 0.08}}}